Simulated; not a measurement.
{"formula": "Ta2CrB2", "space_group": "P4/mbm", "property": "Seebeck coefficient against doping and temperature", "of": {"carriers": "electrons"}, "method": {"name": "Boltzmann equation at a constant relaxation time, on r²SCAN's bands with spin–orbit coupling", "program": "The DFT code and BoltzTraP2 26.3.1", "known_error": "In our tests on six undoped semimetals at 300 K, it had the wrong sign in four, and missed the measured coefficients by 9 to 177 μV/K. In later tests with the DFT code on ScAs and WSi₂, whose bands overlap by over 1 eV, it had the right signs, and missed their small coefficients by up to 7 μV/K. Our only test on a doped crystal whose bands overlap by over 0.1 eV in r²SCAN was Cu₃SbSe₄, which is really a semiconductor, and there it missed measured coefficients by up to 340 μV/K."}, "notes": ["BoltzTraP2 interpolated the bands from 719 k-points that symmetry leaves distinct, and misses further points near the edges by about 3 meV.", "Each mass is that of one parabolic band with as many electrons and the same conductivity or Seebeck coefficient. Those are of the electrons alone, and count the undoped crystal's own among them.", "The values without an axis are for grains of all orientations side by side.", "While one sign of carrier conducts, the coefficient depends on how the relaxation time changes with energy, and not on its length. The second set of values has scattering in proportion to the density of states, which in doped crystals missed measurements by more, nearly always falling short, and sometimes had the wrong sign. Among undoped semimetals it had the measured sign in CoSi, NbP, NbAs, TaAs and ScAs, but on r²SCAN's bands not in Fe₂VAl.", "Doping only moves the Fermi level in the static crystal's bands, which is crude at 10²¹ per cm³. Phonon drag and polarons are left out, and whether the crystal can be so doped or so heated isn't calculated."], "caution": "Some of these results are doubtful; see the notes after them.", "values": {"net_doping_per_cm3": [1e+18, 1e+19, 1e+20, 1e+21], "seebeck_coefficient_microvolt_per_K": {"300 K": [5, 5, 4, -7], "600 K": [5, 5, 4, -12], "900 K": [2, 2, 0, -15]}, "seebeck_coefficient_with_scattering_by_density_of_states_microvolt_per_K": {"300 K": [-30, -30, -32, -48], "600 K": [-46, -47, -48, -52], "900 K": [-41, -41, -42, -44]}, "seebeck_coefficient_by_axis_microvolt_per_K": {"a": {"300 K": [-8, -8, -9, -17], "600 K": [-10, -10, -12, -25], "900 K": [-13, -13, -15, -28]}, "c": {"300 K": [22, 22, 21, 10], "600 K": [28, 28, 27, 11], "900 K": [25, 25, 24, 8]}}, "conductivity_over_relaxation_time_1e18_per_ohm_m_s": {"300 K": [110, 110, 110, 110], "600 K": [120, 120, 120, 120], "900 K": [130, 130, 130, 130]}, "conductivity_over_relaxation_time_by_axis_1e18_per_ohm_m_s": {"a": {"300 K": [94, 94, 95, 100], "600 K": [110, 110, 110, 110], "900 K": [120, 120, 120, 130]}, "c": {"300 K": [140, 140, 130, 120], "600 K": [140, 140, 140, 130], "900 K": [160, 160, 160, 150]}}, "undoped_seebeck_coefficient_microvolt_per_K": {"300 K": 5, "600 K": 5, "900 K": 2}, "undoped_seebeck_coefficient_with_scattering_by_density_of_states_microvolt_per_K": {"300 K": -30, "600 K": -46, "900 K": -41}, "undoped_seebeck_coefficient_by_axis_microvolt_per_K": {"a": {"300 K": -8, "600 K": -10, "900 K": -13}, "c": {"300 K": 22, "600 K": 28, "900 K": 25}}, "undoped_conductivity_over_relaxation_time_1e18_per_ohm_m_s": {"300 K": 110, "600 K": 120, "900 K": 130}, "undoped_conductivity_over_relaxation_time_by_axis_1e18_per_ohm_m_s": {"a": {"300 K": 94, "600 K": 110, "900 K": 120}, "c": {"300 K": 140, "600 K": 140, "900 K": 160}}, "undoped_carriers_of_each_sign_per_cm3": {"300 K": 1.1e+21, "600 K": 1.2e+21, "900 K": 1.5e+21}, "fermi_level_above_the_conduction_band_bottom_eV": {"300 K": [0.36, 0.36, 0.36, 0.41], "600 K": [0.37, 0.37, 0.38, 0.42], "900 K": [0.38, 0.38, 0.39, 0.43]}, "conductivity_mass_in_electron_masses": {"300 K": [0.4, 0.4, 0.4, 0.44], "600 K": [0.44, 0.44, 0.44, 0.48], "900 K": [0.49, 0.49, 0.49, 0.53]}, "seebeck_mass_in_electron_masses": {"300 K": [1.4, 1.4, 1.4, 1.4], "600 K": [1.4, 1.4, 1.4, 1.4], "900 K": [1.4, 1.4, 1.4, 1.4]}, "highest_power_factor_over_relaxation_time_1e10_W_per_m_K2_s": {"300 K": 0.54, "600 K": 1.7, "900 K": 2.8}, "doping_at_that_power_factor_per_cm3": {"300 K": 1e+21, "600 K": 1e+21, "900 K": 1e+21}, "seebeck_coefficient_at_that_power_factor_microvolt_per_K": {"300 K": -7, "600 K": -12, "900 K": -15}, "overlap_of_these_bands_eV": 0.47}, "structure": {"cell": {"a": 5.916, "c": 3.223}, "sites": [["Ta", "4g", 0.1808, 0.6808, 0], ["Cr", "2b", 0, 0, 0.5], ["B", "4h", 0.3889, 0.8889, 0.5]], "relaxed_in": "r²SCAN", "starting_structure": "a calculated one from the Materials Project"}, "ground_state": {"method": "r²SCAN", "program": "dft", "energy_above_hull_meV_per_atom": 0, "magnetic_order": "none"}, "notes_on_the_results": {"notes": ["The undoped crystal's own electrons and holes change the coefficient by 10 μV/K or more up to 10²¹ per cm³ at 300 K, up to 10²¹ at 600 K and up to 10²¹ at 900 K, and the second set's often at heavier doping and lower temperature too. Those values, of which some even have their sign reversed, hang on the overlap, and on giving electrons and holes the same relaxation time. r²SCAN can close a real gap.", "The bands have an overlap of 0.47 eV, against an overlap of 0.48 eV without spin–orbit coupling. A narrow gap or an overlap can change much with the method, and these results with it.", "Within 0.3 eV of their bottom, the conduction bands have minima at Γ (one valley), at a point near k = (0.3, 0.3, 0.01) (4 valleys, 0.18 eV higher) and at a point near k = (0.02, 0.02, 0.46) (2 valleys, 0.26 eV higher). Here k is in the reciprocal axes of the conventional cell. Valleys with a barrier of under 15 meV between them count as one.", "If the real crystal has a gap, even HSE06 may leave it too narrow or closed, since the structure was relaxed without one, which can move the bonds that set it.", "The undoped values hang on the overlap, and the coefficient above all on the assumption that electrons and holes have the same relaxation time. At 300, 600 and 900 K the two sets disagree even in its sign, so the bands alone don't settle it.", "The highest power factor is sought among the dopings of 10¹⁷ to 10²¹ per cm³ that give the coefficient the carriers' own sign, and leave the Fermi level within 0.5 eV of the overlap. At 300, 600 and 900 K it is still rising at one of those limits. At 300, 600 and 900 K its coefficient is under 100 μV/K in size, so the carriers' own conduction of heat would leave a poor thermoelectric."]}, "run_times": {"this_property": ["r²SCAN+SOC single point with band energies, 4 runs (10 atoms, 448 k-points): from 11 s (bands at 48 k-points) to 37 s (bands at 199 k-points) on 16 vCPUs (AMD EPYC), summing to 1.8 min.", "BoltzTraP2, band interpolation and Boltzmann transport (10 atoms, 10 bands, 719 irreducible k-points): 28 s on 4 vCPUs (Intel Xeon).", "BoltzTraP2, band interpolation and search for valleys (10 atoms, 10 bands, 719 irreducible k-points): 22 s on 4 vCPUs (Intel Xeon).", "Together these used 32 vCPU-minutes."]}}